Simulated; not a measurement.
{"formula": "Ag3ReCl7", "space_group": "Cm", "property": "electric field gradients and quadrupole couplings", "method": {"name": "r²SCAN+rVV10", "program": "dft", "known_error": "In our tests on 74 crystals, none a known magnet or with a U, 83 quadrupole couplings lay typically 10% from the measured ones, but small ones can be far off, and in four salts with nearly degenerate d orbitals Fe's Mössbauer splittings were mostly 1.6 to 3 times too large."}, "notes": ["The gradients are for atoms at rest. Vzz is the tensor's principal value of largest size. A coupling is the size of eQVzz/h, for the isotope's tabulated quadrupole moment Q (Stone, IAEA, INDC(NDS)-0833, 2021). A site's number counts its element's sites in the structure's order. The gradients are calculated with harder PAW data than usual, which can change the gradients at elements other than Re by about a tenth.", "Spin–orbit coupling is left out, which can move the gradients at and beside Re. In our tests it moved some heavy elements' by next to nothing, and Bi's in Bi₂Se₃ by over half.", "The gradients are those of the magnetic state, whose order, uneven filling of the orbitals or slight distortion can give a site a gradient or an asymmetry that the structure's symmetry forbids. Where it makes a site's atoms differ, the largest is given. An NQR line leaves out the hyperfine field of that order, which would split it.", "The remaining notes are on the crystal's structure and ground state.", "Without a U, the gap in r²SCAN+rVV10 of a compound with moments on an open d shell can be several times too narrow.", "With spin–orbit coupling a gap in r²SCAN+rVV10 is usually too narrow, so it needn't be nearer the real one than the gap without.", "The magnetic orders were compared without spin–orbit coupling, which is strong on Re, and can change which is lowest.", "r²SCAN+rVV10 can choose the wrong magnetic order, or give one to a crystal that really has none."], "caution": "Some of these results are doubtful; see the notes after them.", "structure": {"cell": {"a": 11.182, "b": 7.059, "c": 7.835, "beta": 121.66}, "sites": [["Ag", "2a", 0, 0, 0], ["Ag", "4b", -0.0482, 0.205, 0.4196], ["Re", "2a", 0.6024, 0, -0.1057], ["Cl", "2a", 0.1203, 0, 0.3684], ["Cl", "2a", 0.5772, 0, 0.167], ["Cl", "2a", 0.6293, 0, 0.6119], ["Cl", "4b", -0.0748, 0.2623, 0.7262], ["Cl", "4b", 0.2712, 0.2572, 0.038]], "relaxed_in": "r²SCAN+rVV10", "starting_structure": "a calculated one from the Alexandria database"}, "values": {"sites": {"Ag1": {"Vzz_1e21_V_per_m2": -11.4, "asymmetry": 0.82}, "Ag2": {"Vzz_1e21_V_per_m2": 8.11, "asymmetry": 0.68}, "Re": {"Vzz_1e21_V_per_m2": -8.69, "asymmetry": 0.22, "Vzz_axis": "along c (towards a neighbouring Cl)", "isotope": "187Re", "quadrupole_coupling_size_MHz": 408, "highest_NQR_line_MHz": 121}, "Cl1": {"Vzz_1e21_V_per_m2": 8.26, "asymmetry": 0.67, "isotope": "35Cl", "quadrupole_coupling_size_MHz": 16.3, "highest_NQR_line_MHz": 8.74}, "Cl2": {"Vzz_1e21_V_per_m2": 14.6, "asymmetry": 0.04, "isotope": "35Cl", "quadrupole_coupling_size_MHz": 28.8, "highest_NQR_line_MHz": 14.4}, "Cl3": {"Vzz_1e21_V_per_m2": 10.8, "asymmetry": 0.02, "isotope": "35Cl", "quadrupole_coupling_size_MHz": 21.3, "highest_NQR_line_MHz": 10.7}, "Cl4": {"Vzz_1e21_V_per_m2": 11.0, "asymmetry": 0.84, "isotope": "35Cl", "quadrupole_coupling_size_MHz": 21.8, "highest_NQR_line_MHz": 12.1}, "Cl5": {"Vzz_1e21_V_per_m2": 13.9, "asymmetry": 0.34, "isotope": "35Cl", "quadrupole_coupling_size_MHz": 27.4, "highest_NQR_line_MHz": 14.0}}}, "ground_state": {"method": "r²SCAN+rVV10", "program": "dft", "energy_above_hull_meV_per_atom": 55, "magnetic_order": "antiferromagnetic"}, "notes_on_the_results": {"notes": ["By Löwdin's projections, Re's d orbitals hold 5.31 electrons, and dxy + dx²−y² − (dxz + dyz)/2 − dz² is −0.02, with z along the axis of Vzz. These counts move charge from anions to cations, so they compare only between sites with like neighbours, and to about 0.03 electron. A positive imbalance makes Vzz more positive, but uneven p orbitals, which aren't counted, often outweigh it.", "Where the asymmetry is near 1, Vzz's sign and axis say little.", "The remaining notes are on the crystal's structure and ground state.", "The crystal's relaxation moved far from the starting structure."]}, "run_times": {"this_property": ["r²SCAN+rVV10 single point with electric field gradients (22 atoms, 90 k-points, spin-polarised, 800 eV cutoff): 9.5 min on 16 vCPUs (Intel Xeon).", "r²SCAN+rVV10 single point (22 atoms, 90 k-points, spin-polarised): 3.5 min on 16 vCPUs (Intel Xeon).", "Together these used 3.5 vCPU-hours."]}}